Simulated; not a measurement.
{"formula": "Y2Fe15Al2", "space_group": "R-3m", "property": "orbital make-up of the electronic states", "method": {"name": "r²SCAN, with Löwdin's projections of the states", "program": "our DFT code", "known_error": "In our tests on 61 crystals, our DFT code and VASP agreed within 0.05 eV on a centre and 1 point on a share nine times in ten, but another choice of orbitals often changes a share by 10 to 60% of itself, and typically moves a centre by 0.1 eV, or by 0.3 for an early metal's d and 0.7 for a metal's p."}, "notes": ["Our DFT code projects the states on free atoms' orbitals, made orthogonal by Löwdin's method, and our own script averages over energy, so counts and shares are approximate.", "A shell's centre is the mean energy of the middle 80% of its filled states, over all its element's atoms, and its marks are the means around their 10% and 90% points. Its count includes its share of the bonds, so a formally empty shell has one too.", "Energies are from the Fermi level, and states are counted down to −12 eV, or −17 for Y 4d and Al 3p. A shell may have gaps between its marks, so its centre is a mean and needn't be a level. Weight in a distant band can pull a mark far out, and the centre too.", "Densities of states are of both spins, and are converged to about 5%, except beside narrow peaks and in dips. Those at the Fermi level are averaged over about 0.1 eV, so beside a steep edge they take in its tail.", "The rest of the states lies in shells that aren't named, such as most elements' outer s, or in no orbital, as between the atoms. Most metals' empty p shells aren't projected on, so their neighbours' counts and shares take in part of that weight.", "The d shell of Y is wide enough to take in part of the neighbours' states, so its weight in the filled states and at the Fermi level can be too high.", "The remaining notes are on the crystal's structure and ground state.", "r²SCAN puts the magnetic metals Cr, Fe and Co too low in energy beside many of their compounds, so one that has been made can seem unstable, most of all where that element is among its competing phases.", "r²SCAN can give a metal moments that are too large, or that the real one lacks, and can choose the wrong order."], "values": {"filled_shells": {"Y 4d": {"electrons_per_atom": 2.3, "centre_eV": -2.12, "lower_mark_eV": -4.6, "upper_mark_eV": -0.4}, "Fe 3d": {"electrons_per_atom": 6.7, "centre_eV": -2.45, "lower_mark_eV": -4.3, "upper_mark_eV": -0.7}, "Al 3p": {"electrons_per_atom": 2.6, "centre_eV": -3.77, "lower_mark_eV": -6.6, "upper_mark_eV": -1.0}}, "states_at_the_fermi_level_per_eV_per_atom": 0.61, "mean_states_per_eV_per_atom_in_ranges_from_the_fermi_level": {"−1.5 to 0 eV": 1.23, "−0.3 to 0 eV": 0.69, "0 to 0.3 eV": 0.56, "0 to 1.5 eV": 0.68}, "shares_at_the_fermi_level_percent": {"Fe 3d": 69, "Y 4d": 8, "Al 3p": 5, "the rest": 18}, "states_at_the_fermi_level_per_eV_per_atom_of_its_element": {"Y 4d": 0.44, "Fe 3d": 0.53, "Al 3p": 0.28}}, "structure": {"cell": {"a": 8.589, "c": 12.495}, "sites": [["Y", "6c", 0, 0, 0.3474], ["Fe", "9d", 0.5, 0, 0.5], ["Fe", "18f", 0.2955, 0, 0], ["Fe", "18h", 0.1667, 0.8333, 0.4902], ["Al", "6c", 0, 0, 0.1035]], "relaxed_in": "r²SCAN", "starting_structure": "a calculated one from the Alexandria database"}, "ground_state": {"method": "r²SCAN", "program": "our DFT code", "energy_above_hull_meV_per_atom": 60, "magnetic_order": "ferromagnetic"}, "notes_on_the_results": {"notes": ["Within 1.5 eV of the Fermi level the density of states, per eV and atom and averaged over about 0.1 eV, is highest (1.64) at −1.45 eV. Within 1.5 eV of the Fermi level it is lowest (0.54) at +0.15 eV."]}, "run_times": {"this_property": ["Our DFT code, r²SCAN single point with density of states (19 atoms, 6×6×6 k-mesh, 11×11×11 k-mesh for the density of states, spin-polarised): 78 s on 16 vCPUs (AMD EPYC)."]}}